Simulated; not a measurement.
{"formula": "Sn2OF5", "space_group": "C2/m", "property": "Raman spectrum", "method": {"name": "harmonic modes at Γ, from force constants, Born charges and Raman tensors by perturbation theory in r²SCAN, with Placzek's formula for a powder's areas at 532 nm and 300 K, off resonance", "program": "The DFT code, with our own scripts for the modes, their symmetries and their areas", "known_error": "In our tests on 40 insulators, half of 110 measured Raman lines were met within 1.4%, and nine in ten within 7%; the line of largest area was the one that is measured strongest in 8 of 10 crystals (whose spectra we took from memory), and no efficiency was set against a measured one."}, "notes": ["Strongest means of largest area. Widths aren't calculated, and a narrow line may stand taller.", "Only a few kinds of bond are examined in naming a mode's motion, so it may also stretch others.", "The values leave out spin–orbit coupling.", "The remaining notes are on the crystal's structure and ground state.", "The gap of a halide in r²SCAN is typically 25 to 35% too narrow, by our tests."], "values": {"lines_allowed_by_symmetry": 21, "strongest_line_cm-1": 600, "strongest_line_percent_of_area": 59, "strongest_line_efficiency_1e-9_per_cm_per_sr": 680, "total_efficiency_1e-9_per_cm_per_sr": 1100, "lines": [{"frequency_cm-1": 47, "symmetry": "Bg", "area_percent_of_strongest": null, "kinetic_energy_and_motion": "F 85%"}, {"frequency_cm-1": 91, "symmetry": "Bg", "area_percent_of_strongest": "<1", "kinetic_energy_and_motion": "F 91%"}, {"frequency_cm-1": 107, "symmetry": "Ag", "area_percent_of_strongest": 9, "kinetic_energy_and_motion": "F 65%, Sn 35%"}, {"frequency_cm-1": 111, "symmetry": "Bg", "area_percent_of_strongest": 1, "kinetic_energy_and_motion": "F 56%, Sn 36%"}, {"frequency_cm-1": 138, "symmetry": "Ag", "area_percent_of_strongest": 6, "kinetic_energy_and_motion": "F 65%, Sn 35%"}, {"frequency_cm-1": 159, "symmetry": "Ag", "area_percent_of_strongest": 7, "kinetic_energy_and_motion": "F 96%"}, {"frequency_cm-1": 165, "symmetry": "Bg", "area_percent_of_strongest": "<1", "kinetic_energy_and_motion": "F 87%"}, {"frequency_cm-1": 194, "symmetry": "Bg", "area_percent_of_strongest": 1, "kinetic_energy_and_motion": "F 65%, O 21%"}, {"frequency_cm-1": 209, "symmetry": "Ag", "area_percent_of_strongest": 8, "kinetic_energy_and_motion": "F 69%, Sn 31%"}, {"frequency_cm-1": 216, "symmetry": "Bg", "area_percent_of_strongest": 1, "kinetic_energy_and_motion": "F 86%"}, {"frequency_cm-1": 239, "symmetry": "Ag", "area_percent_of_strongest": 3, "kinetic_energy_and_motion": "F 80%, Sn 20%"}, {"frequency_cm-1": 253, "symmetry": "Ag", "area_percent_of_strongest": 3, "kinetic_energy_and_motion": "F 67%, Sn 32%"}, {"frequency_cm-1": 305, "symmetry": "Bg", "area_percent_of_strongest": "<1", "kinetic_energy_and_motion": "O 60%, F 40%"}, {"frequency_cm-1": 312, "symmetry": "Ag", "area_percent_of_strongest": 14, "kinetic_energy_and_motion": "F 85%, Sn 15%"}, {"frequency_cm-1": 445, "symmetry": "Ag", "area_percent_of_strongest": "<1", "kinetic_energy_and_motion": "F 96%; stretches Sn–F"}, {"frequency_cm-1": 491, "symmetry": "Bg", "area_percent_of_strongest": "<1", "kinetic_energy_and_motion": "F 48%, O 47%; stretches Sn–F and Sn–O"}, {"frequency_cm-1": 509, "symmetry": "Ag", "area_percent_of_strongest": 8, "kinetic_energy_and_motion": "F 93%; stretches Sn–F"}, {"frequency_cm-1": 533, "symmetry": "Ag", "area_percent_of_strongest": 4, "kinetic_energy_and_motion": "F 88%; stretches Sn–F"}, {"frequency_cm-1": 559, "symmetry": "Bg", "area_percent_of_strongest": 2, "kinetic_energy_and_motion": "O 49%, F 41%; stretches Sn–O and Sn–F"}, {"frequency_cm-1": 600, "symmetry": "Ag", "area_percent_of_strongest": 100, "kinetic_energy_and_motion": "F 89%; stretches Sn–F"}, {"frequency_cm-1": 735, "symmetry": "Ag", "area_percent_of_strongest": "<1", "kinetic_energy_and_motion": "O 93%; stretches Sn–O"}], "optical_modes_by_where_symmetry_allows_them": {"Raman": "12Ag + 9Bg", "infrared": "9Au + 15Bu"}, "mean_electronic_permittivity": 2.87}, "structure": {"cell": {"a": 9.185, "b": 6.685, "c": 8.33, "beta": 116.46}, "sites": [["Sn", "2a", 0, 0, 0], ["Sn", "2c", 0, 0, 0.5], ["Sn", "4i", 0.4718, 0, 0.1759], ["O", "4g", 0, 0.3053, 0], ["F", "4i", 0.1038, 0, 0.2609], ["F", "4i", 0.2225, 0, -0.0014], ["F", "4i", 0.2995, 0, 0.6473], ["F", "8j", 0.087, 0.2908, 0.7001]], "relaxed_in": "r²SCAN", "starting_structure": "a measured one from the Crystallography Open Database"}, "ground_state": {"method": "r²SCAN", "program": "dft", "energy_above_hull_meV_per_atom": 0, "magnetic_order": "none"}, "notes_on_the_results": {"notes": ["Its lines under 50 cm⁻¹ aren't counted among the strongest, in the shares or in the efficiencies. They lie close to the laser's own line, and their areas go nearly as the inverse square of an unsure frequency. As calculated, and in percent of the strongest line above 50 cm⁻¹, the area is 4 at 47 cm⁻¹.", "In the vibration at 600 cm⁻¹, with the largest move of an atom taken as 0.1 Å, the first-order changes of length include −0.01 to +0.11 Å for Sn–F (1.95 to 2.10 Å long, and changing most at 1.95).", "For the three strongest lines above 50 cm⁻¹, the sites with at least 15% of the kinetic energy are: F4 (54%) and F3 (25%) in the Ag line at 600 cm⁻¹; F2 (52%), F4 (18%) and Sn3 (15%) in the Ag line at 312 cm⁻¹; Sn3 (35%), F4 (33%) and F3 (27%) in the Ag line at 107 cm⁻¹. An element's sites are numbered in the structure's order.", "A separate calculation of its harmonic spectrum, by frozen waves, found no imaginary mode at its own wavevectors."]}, "run_times": {"this_property": ["r²SCAN DFPT Γ-point phonons, permittivity and Born charges with their ground state (16 atoms, 48 k-points, further k-points of its own for the field's response): 39 s on 16 vCPUs (AMD EPYC).", "r²SCAN DFPT Raman tensors and χ⁽²⁾ with their ground state (16 atoms, 18 k-points, 100-point k-mesh for the density and further k-points of its own for the field's response): 1.7 min on 16 vCPUs (AMD EPYC).", "Together these used 38 vCPU-minutes."]}}